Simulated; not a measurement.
{"material": "amorphous MgAl₂O₄", "defect": "H in place of O", "method": "These results are calculated by density functional theory, in the hybrid HSE06 unless a key names another functional. The film is modelled by 6 periodic cells, with no surface, which were chosen from 8 for a low energy and a wide gap. First the learned potential PET-MAD-S 1.6 quenched them from the melt at about 60 K/ps, with springs to keep hot anions from pairing. r²SCAN then aged each by keeping whichever of over 100 local disturbances lowered it, and r²SCAN+rVV10 relaxed it to zero stress. Plain r²SCAN then relaxed its atoms once more. Each site is a random O atom of a cell. The film only relaxes about the defect, and isn't melted or annealed with it, so an impurity that was there during growth may be bonded otherwise. Our plane-wave PAW DFT code relaxed each charge at fixed volume and spin, first in r²SCAN (500 eV) from distorted starts and from the neighbouring charges' structures, and then in HSE06 (450 eV) from the best of those, at the k-point (¼, ¼, ¼), with Γ too for the band edges. Spin–orbit coupling and zero-point motion are left out. Charged cells have Kumagai and Oba's correction, and vertical levels that of Gake et al., both in our own code, with the film's dielectric constants from perturbation theory in r²SCAN, at Γ in one to three of its cells.", "known_error": "In our tests, mostly on vacancies, H and main-group guests in oxides and nitrides, a site's thermodynamic level in HSE06 moved by 0.05 eV in VASP at the same structures (root mean square), by 0.2 in a cell four times as large, and by 0.2 with 60% more starts, which moved a mean of six sites by 0.1. Most hardly moved, and a few by 1 eV or more. Those starts moved HSE06's vertical levels by 0.4 eV, and formation energies in both HSE06 and r²SCAN by 0.2, apart from two sites in Si₃N₄. Where we compared them, HSE06's gaps of such cells lay from about 1.5 eV under measured ones (SiO₂ and AlN) to about 1 over (Nb₂O₅), so whether a level near an edge is in a real film's gap isn't settled.", "check_against_measurements": "In HSE06, eleven vertical levels in amorphous oxides were 0.9 eV from measured absorption, photoemission and detrapping energies (root mean square), which misses our bar of 0.6, though an absorption also has the attraction that these leave out. The error in a change was 1.2 eV, against 2.1 for predicting none. HSE06's thermodynamic levels in two silicate glasses failed against redox potentials in melts: under 80% of pairs were in order, and changes were worse than predicting none. A melt compensates each charge and these cells don't, and the errors follow the defect's charge, by about 1 eV for each unit.", "definitions": "A level is the Fermi level at which two relaxed charges are equal in energy, whatever barrier lies between them. A vertical level keeps the atoms of its first charge, and has no attraction between electron and hole. Each method's edges are its own highest filled and lowest empty levels of the same cell with nothing added. They can be tail states, and they and the film's own traps can lie on the miscoordinated atoms that a fast quench leaves. U is the level at which a charge gains an electron less that at which it loses one. It is given only at sites where every carrier is on or beside the defect, so its mean needn't be the difference of the mean levels. A carrier counts as spread if under about half of it lies in a sphere of 15 atoms' volume. So small a cell can't hold a shallow, hydrogen-like state. A state with no unpaired electron is spin-restricted. Each method has its own state of each charge, which is the lowest that it found, except that one with a spread carrier has to be 0.7 eV lower to count, and one with a carrier trapped elsewhere 0.5 eV. Charges that weren't tried can be lower, as the film itself can trap further carriers. A bond is any contact within 0.45 Å of the covalent radii's sum that no third atom bridges at over 80°. Formation energies have the Fermi level at the method's own valence edge, and exchange atoms with H₂ molecules and O₂ molecules. They leave out what the glass itself gained, where undoing the defect shows a gain. An atom's spin or share is that in its Voronoi cell.", "charges_tried": ["+1", "0", "−1"], "site": "3 of 6", "place_angstrom": [2.98, 9.26, 1.77], "bonds_of_the_O_that_was_there_in_r2scan": "Al at 1.70, Mg at 1.98, Mg at 2.03, Mg at 2.11 Å", "the_host_cells_atoms_by_number_of_bonds_in_r2scan": {"Al": {"4": 21, "5": 7, "6": 2}, "Mg": {"4": 1, "5": 12, "6": 2}, "O": {"2": 1, "3": 33, "4": 24, "5": 2}}, "structure_before_relaxing_made_from_the_r2scan_host": {"lattice_angstrom": [[10.257, -0.256, -0.118], [-0.259, 10.876, 0.151], [-0.118, 0.155, 10.275]], "positions_angstrom": {"Al1": [0.08, 9.85, 8.34], "Al2": [6.68, 8.64, 2.42], "Al3": [3.93, 1.21, 4.32], "Al4": [9.48, 2.02, 6.4], "Al5": [6.28, 7.71, 5.24], "Al6": [9.36, 8.42, 5.81], "Al7": [4.27, 3.64, 5.58], "Al8": [3.64, 8.59, 7.14], "Al9": [1.14, 7.04, 7.9], "Al10": [1.78, 1.08, 2.44], "Al11": [5.8, 4.53, 0.41], "Al12": [5.27, 0.43, 6.73], "Al13": [1.16, 3.9, 8.46], "Al14": [3.77, 10.62, 1.13], "Al15": [3.07, 3.81, 2.87], "Al16": [6.64, 5.72, 3.09], "Al17": [9.56, 0.28, 4.12], "Al18": [2.87, 5.58, 10.23], "Al19": [6.79, 10.56, 4.98], "Al20": [8.69, 4.76, 9.25], "Al21": [5.14, 2.03, 1.68], "Al22": [5.71, 8.4, 9.66], "Al23": [9.44, 7.4, 2.66], "Al24": [7.99, 2.78, 1.18], "Al25": [7.28, 2.84, 4.12], "Al26": [9.57, 4.56, 3.01], "Al27": [2.18, 1.19, 9.65], "Al28": [8.18, 6.97, 7.84], "Al29": [7.14, -0.04, 0.46], "Al30": [7.73, 10.25, 8.13], "Mg31": [1.93, 0.37, 6.34], "Mg32": [3.72, 7.47, 2.18], "Mg33": [9.62, 1.3, 9.29], "Mg34": [0.47, 7.15, 0.47], "Mg35": [3.81, 6.49, 5.07], "Mg36": [9.17, 4.87, 5.99], "Mg37": [2.66, 8.81, 10.04], "Mg38": [5.04, 6.29, 7.92], "Mg39": [1.63, 9.12, 3.28], "Mg40": [6.68, 3.42, 6.85], "Mg41": [9.62, 10.1, 1.17], "Mg42": [0.87, 3.24, 1.13], "Mg43": [4.36, 3.18, 8.61], "Mg44": [1.13, 6.76, 5.01], "Mg45": [1.37, 3.26, 5.03], "O46": [3.25, 1.27, 1.29], "O47": [4.48, 5.37, 9.58], "O48": [2.63, 7.43, 3.85], "O49": [1.04, 8.44, 9.01], "O50": [4.62, 4.54, 7.04], "O51": [3.19, 4.61, 4.5], "O52": [8.31, 3.09, 5.68], "O53": [8.67, 1.04, 7.57], "O54": [1.17, 0.63, 8.26], "O55": [7.57, 4.23, 0.18], "O56": [0.3, 1.49, 5.36], "O57": [2.46, 2.87, 9.02], "O58": [6.73, 2.59, 2.36], "O59": [9.47, 3.14, 2.0], "O60": [7.78, 7.21, 5.97], "O61": [6.44, 10.02, 9.43], "O62": [7.67, 7.18, 2.67], "O63": [0.44, 3.57, 6.93], "O64": [4.27, 2.52, 3.14], "O65": [5.5, 8.2, 1.16], "O66": [8.5, 9.8, 5.03], "O67": [2.54, 6.92, 0.66], "O68": [5.88, 3.38, 5.03], "O69": [8.71, 8.76, 7.62], "O70": [1.73, 5.55, 8.79], "O71": [5.24, 2.89, 0.17], "O72": [3.17, 2.18, 5.63], "O73": [6.64, 7.19, 8.77], "O74": [5.64, 0.32, 1.32], "O75": [7.9, 4.92, 7.66], "O76": [9.32, 6.39, 9.23], "O77": [0.14, 8.65, 1.71], "O78": [5.43, 0.59, 4.91], "O79": [5.48, 1.95, 7.55], "O80": [5.45, 5.27, 1.91], "O81": [2.43, 11.02, 3.89], "O82": [-0.14, 8.08, 4.34], "O83": [3.36, -0.14, 9.6], "O84": [0.92, 1.26, 0.61], "O85": [2.45, 7.29, 6.71], "O86": [10.0, 3.5, 9.45], "O87": [0.29, 0.18, 2.87], "O88": [7.74, 9.83, 1.75], "O89": [5.58, 6.46, 4.23], "O90": [3.52, 10.31, 6.87], "O91": [0.55, 9.61, 6.58], "O92": [10.09, 6.56, 6.64], "O93": [2.58, 4.32, 1.26], "O94": [8.13, 1.36, 0.19], "O95": [7.96, 1.1, 4.1], "O96": [-0.27, 6.12, 2.09], "O97": [4.14, 8.21, 8.82], "O98": [6.49, 10.28, 6.78], "O99": [9.13, 10.2, 9.5], "O100": [7.89, 4.6, 3.61], "O101": [4.93, 7.65, 6.36], "O102": [0.27, 4.95, 4.59], "O103": [1.63, 2.76, 3.06], "O104": [6.18, 9.08, 4.08], "H105": [2.98, 9.26, 1.77]}}, "gap_in_hse06_ev": 5.14, "gap_in_r2scan_ev": 4.09, "levels": [{"charges": "+1/0", "above_valence_edge_in_hse06_ev": 5.14, "below_conduction_edge_in_hse06_ev": -0.01, "above_valence_edge_in_r2scan_ev": 4.29, "notes_on_hse06": ["Here it lies above the conduction edge, so charge 0 is at best metastable.", "Here the spin changes on the atoms beside the H, and hardly on the H itself."]}, {"charges": "0/−1", "above_valence_edge_in_hse06_ev": 4.25, "below_conduction_edge_in_hse06_ev": 0.89, "above_valence_edge_in_r2scan_ev": 3.56, "notes_on_hse06": ["Here the spin changes on the atoms beside the H, and hardly on the H itself."]}, {"charges": "+1/−1", "above_valence_edge_in_hse06_ev": 4.69, "below_conduction_edge_in_hse06_ev": 0.44, "above_valence_edge_in_r2scan_ev": 3.92}], "vertical_levels": [{"from_charge": "0", "to_charge": "+1", "above_valence_edge_in_hse06_ev": 2.29, "below_conduction_edge_in_hse06_ev": 2.85}, {"from_charge": "−1", "to_charge": "0", "above_valence_edge_in_hse06_ev": 2.59, "below_conduction_edge_in_hse06_ev": 2.55}], "u_by_charge_in_hse06_ev": {"0": -0.9}, "states_in_hse06": [{"charge": "+1", "unpaired_electrons": 0, "lowest_of_the_charges_tried_at_fermi_levels": "below 4.69 eV", "formation_energy_in_hse06_ev": 1.17, "formation_energy_in_r2scan_ev": 2.2, "correction_included_in_hse06_ev": 0.17, "bonds_of_the_added_H": "Al at 1.61 Å", "unpaired_electrons_tried_in_either_method": [0], "starts": {"HSE06": 2, "r²SCAN": 9}, "largest_force_ev_per_angstrom": 0.041, "relaxed_positions_of_atoms_that_moved_over_0.15_angstrom": {"Mg32": [3.93, 7.18, 2.24], "Mg37": [2.72, 8.71, 9.9], "Mg39": [1.55, 9.1, 3.43], "O81": [2.51, 10.93, 3.75], "O83": [3.29, -0.3, 9.74], "O89": [5.55, 6.54, 4.12], "H105": [3.16, 9.23, 1.91]}}, {"charge": "0", "unpaired_electrons": 1, "carriers": "on or beside the defect", "formation_energy_in_hse06_ev": 6.31, "formation_energy_in_r2scan_ev": 6.49, "bonds_of_the_added_H": "Al at 1.78, Al at 1.94, Mg at 1.94 Å", "atoms_with_most_spin": [{"atom": "Al14", "spin": 0.36, "from_the_added_atom_angstrom": 1.8, "bonds": "O at 1.77, H at 1.78, O at 1.80, O at 1.81 Å"}, {"atom": "Mg32", "spin": 0.15, "from_the_added_atom_angstrom": 3.3, "bonds": "O at 1.99, O at 2.00, O at 2.13 Å"}, {"atom": "H105", "spin": 0.13}], "other_minima": [{"uncorrected_energy_over_this_in_hse06_ev": 0.15, "unpaired_electrons": 1}], "unpaired_electrons_tried_in_either_method": [1], "starts": {"HSE06": 2, "r²SCAN": 13}, "largest_force_ev_per_angstrom": 0.022, "relaxed_positions_of_atoms_that_moved_over_0.15_angstrom": {"Al14": [3.66, 10.51, 1.32], "Mg37": [2.71, 8.78, 9.87], "Mg39": [1.46, 9.2, 3.39], "O83": [3.32, -0.23, 9.74], "H105": [1.97, 10.12, 1.76]}}, {"charge": "−1", "unpaired_electrons": 0, "carriers": "on or beside the defect", "lowest_of_the_charges_tried_at_fermi_levels": "above 4.69 eV", "formation_energy_in_hse06_ev": 10.56, "formation_energy_in_r2scan_ev": 10.04, "correction_included_in_hse06_ev": 0.27, "bonds_of_the_added_H": "Al at 1.69, Mg at 1.90 Å", "shortest_new_or_shortened_unbridged_contacts_between_the_films_cations": ["Al14–Mg32 at 2.79 Å"], "unpaired_electrons_tried_in_either_method": [0, 2], "starts": {"HSE06": 1, "r²SCAN": 20}, "largest_force_ev_per_angstrom": 0.017, "relaxed_positions_of_atoms_that_moved_over_0.15_angstrom": {"Al3": [3.77, 1.22, 4.08], "Al10": [1.69, 0.9, 2.47], "Al12": [5.17, 0.5, 6.62], "Al14": [3.79, 10.36, 1.47], "Al27": [2.14, 1.18, 9.48], "Mg31": [1.9, 0.27, 6.12], "Mg32": [3.75, 7.65, 2.15], "O46": [3.56, 0.97, 2.16], "O64": [4.38, 2.81, 3.22], "O65": [5.64, 8.03, 1.09], "O71": [5.09, 2.84, 0.26], "O78": [5.27, 0.56, 4.79], "O81": [2.09, 10.96, 4.27], "O83": [3.28, -0.04, 9.93], "O84": [1.13, 1.39, 0.55], "O87": [0.0, 0.45, 2.78], "H105": [1.64, 10.27, 1.88]}}]}